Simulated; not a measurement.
{"formula": "C15H12O2", "space_group": "P2_1", "property": "orbital make-up of the electronic states", "method": {"name": "r²SCAN+rVV10, with Löwdin's projections of the states", "program": "our DFT code", "known_error": "In our tests on 61 crystals, our DFT code and VASP agreed within 0.05 eV on a centre and 1 point on a share nine times in ten, but another choice of orbitals often changes a share by 10 to 60% of itself, and typically moves a centre by 0.1 eV, or by 0.3 for an early metal's d and 0.7 for a metal's p."}, "notes": ["Our DFT code projects the states on free atoms' orbitals, made orthogonal by Löwdin's method, and our own script averages over energy, so counts and shares are approximate.", "A shell's centre is the mean energy of the middle 80% of its filled states, over all its element's atoms, and its marks are the means around their 10% and 90% points. Its count includes its share of the bonds, so a formally empty shell has one too.", "What a shell has below the lowest energy that is counted, as in the 2s bands of N, O and F, is left out, so its count can be short.", "Energies are from the valence-band top, and states are counted down to −12 eV. A shell may have gaps between its marks, so its centre is a mean and needn't be a level. Weight in a distant band can pull a mark far out, and the centre too.", "The shares of the highest filled and the lowest empty state are means over any states that are degenerate with them. Those within 0.3 eV can differ, since a flatter band nearby can outweigh that state.", "The rest of the states lies in shells that aren't named, such as most elements' outer s, or in no orbital, as between the atoms.", "The remaining notes are on the crystal's structure and ground state.", "In a crystal of molecules, the gap in r²SCAN+rVV10 was typically 35 to 45% narrower than by G₀W₀ in our tests."], "structure": {"cell": {"a": 5.493, "b": 7.577, "c": 12.745, "beta": 93.88}, "sites": [["C", "2a", 0.0094, 0, 0.4621], ["C", "2a", 0.0156, 0.9548, 0.268], ["C", "2a", 0.0514, 0.8032, 0.1947], ["C", "2a", 0.0741, 0.0268, 0.8884], ["C", "2a", 0.1119, 0.163, 0.8184], ["C", "2a", 0.1085, 0.9861, 0.5649], ["C", "2a", 0.1132, 0.1221, 0.2171], ["C", "2a", 0.1295, 0.929, 0.3788], ["C", "2a", 0.1318, 0.5288, 0.0535], ["C", "2a", 0.2511, 0.8039, 0.1332], ["C", "2a", 0.2951, 0.6687, 0.0636], ["C", "2a", 0.3319, 0.9025, 0.5862], ["C", "2a", 0.3514, 0.8424, 0.4009], ["C", "2a", 0.3655, 0.1, 0.1818], ["C", "2a", 0.4522, 0.8298, 0.5038], ["H", "2a", -0.0053, 0.1528, 0.1468], ["H", "2a", 0.0093, 0.0405, 0.6281], ["H", "2a", 0.1119, 0.2363, 0.2691], ["H", "2a", 0.1643, 0.566, 0.5537], ["H", "2a", 0.18, 0.4746, 0.7261], ["H", "2a", 0.1653, 0.4225, -0.0007], ["H", "2a", 0.2051, 0.92, 0.8969], ["H", "2a", 0.2726, 0.1619, 0.7734], ["H", "2a", 0.4089, 0.8896, 0.6665], ["H", "2a", 0.3762, 0.2608, 0.4806], ["H", "2a", 0.445, 0.7811, 0.3379], ["H", "2a", 0.4535, 0.6752, 0.0177], ["O", "2a", 0.4214, 0.9403, 0.1397], ["O", "2a", 0.4778, 0.7117, 0.8152]], "relaxed_in": "r²SCAN+rVV10", "starting_structure": "a measured one from the Crystallography Open Database"}, "values": {"filled_shells": {"C 2p": {"electrons_per_atom": 2.8, "centre_eV": -4.33, "lower_mark_eV": -9.1, "upper_mark_eV": -0.4}, "H 1s": {"electrons_per_atom": 0.7, "centre_eV": -5.14, "lower_mark_eV": -9.3, "upper_mark_eV": -2.4}, "O 2p": {"electrons_per_atom": 4.4, "centre_eV": -4.12, "lower_mark_eV": -8.6, "upper_mark_eV": -0.9}}, "shares_within_0.3_eV_of_the_valence_band_top_percent": {"C 2p": 90, "O 2p": 8, "H 1s": 1, "the rest": 1}, "shares_within_0.3_eV_of_the_conduction_band_bottom_percent": {"C 2p": 76, "O 2p": 14, "H 1s": 4, "the rest": 6}, "shares_of_the_highest_filled_state_percent": {"C 2p": 96, "O 2p": 3, "the rest": 1}, "shares_of_the_lowest_empty_state_percent": {"C 2p": 77, "O 2p": 12, "H 1s": 3, "the rest": 7}}, "ground_state": {"method": "r²SCAN+rVV10", "program": "our DFT code", "energy_above_hull_meV_per_atom": 177, "magnetic_order": "none"}, "notes_on_the_results": {"notes": ["The remaining notes are on the crystal's structure and ground state.", "Its volume ends 8% smaller than in the measured structure from which it began. The calculation leaves out thermal and zero-point expansion."]}, "run_times": {"this_property": ["Our DFT code, r²SCAN+rVV10 single point with density of states (58 atoms, 60 k-points, 400-point k-mesh for the density of states): 1.9 min on 16 vCPUs (AMD EPYC)."]}}